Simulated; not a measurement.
{"formula": "Pd8Bi2S", "space_group": "Immm", "property": "optical response and colour of a metal", "method": {"name": "r²SCAN", "program": "dft", "known_error": "In our tests on 21 metals, its reflectance near 633 nm missed the measured one by 4 percentage points in the median, but by 19 to 28 in copper, TiN and AuAl₂, and in an earlier test by 38 in VN."}, "notes": ["The spectrum is that of independent particles, without local fields or spin–orbit coupling. The free electrons' damping isn't calculated, but taken as 0.1 eV. The transitions between bands are smeared by 0.1 eV, and their lifetimes, which would smooth peaks and dips, are left out.", "A reflectance is a flat surface's at normal incidence, and the colour is that of its mirror reflection in daylight. They and ε are means over polarisations. The film is free-standing and has that mean ε, and the sunlight is AM1.5G. The sphere is far smaller than the wavelength, and a value for a range is a mean over photon energy.", "The lowest plasmon is taken as the first energy at which ε₁ rises through zero with an ε₂ under 2, or under 5 if that zero is sharp."], "structure": {"cell": {"a": 4.659, "b": 5.856, "c": 13.787}, "sites": [["Pd", "4g", 0, 0.2345, 0], ["Pd", "4i", 0, 0, 0.1954], ["Pd", "8l", 0, 0.2459, 0.374], ["Bi", "4j", 0.5, 0, 0.3209], ["S", "2b", 0, 0.5, 0.5]], "relaxed_in": "r²SCAN", "starting_structure": "a calculated one from the Alexandria database"}, "values": {"unscreened_plasma_energy_of_free_electrons_eV": 3.39, "least_unscreened_plasma_energy_over_polarisations_eV": 2.46, "polarisation_of_plasmon_and_onset": "along a", "lowest_plasmon_eV": null, "interband_onset_eV": null, "reflectance_percent": {"450 nm": 46, "550 nm": 55, "633 nm": 60, "650 nm": 60}, "permittivity_at_633_nm": {"ε1": -5.4, "ε2": 21}, "interband_ε2": {"0.5 eV": 57, "0.75 eV": 38, "1 eV": 38, "1.25 eV": 33, "1.5 eV": 33, "2 eV": 20, "3 eV": 12, "5 eV": 6.5}, "plasmonic_quality_−ε1/ε2_at_633_nm": 0.25, "colour_CIELAB": {"L*": 79, "a*": 1, "b*": 8, "C*": 9}, "sunlight_absorbed_by_an_opaque_piece_percent": 41, "daylight_through_a_10_nm_film_percent": 26, "width_of_hyperbolic_range_eV": 0.0, "absorption_of_a_small_sphere_in_water_um2_per_um3": {"400 to 700 nm": 18, "700 to 1350 nm": 4.4}, "mean_interband_ε2_from_800_to_2500_nm": 38}, "ground_state": {"method": "r²SCAN", "program": "dft", "energy_above_hull_meV_per_atom": 65, "magnetic_order": "none"}, "notes_on_the_results": {"notes": ["The free electrons' plasma energy is 3.39 eV (4.3 along a, 3.2 along b and 2.5 along c). The plasmon is given for light polarised along a, where the crystal conducts best. That polarisation's ε₁ first rises through zero at 1.15 eV, but with an ε₂ of 29 that is too damped to count as a plasmon. That polarisation has no plasmon up to 24 eV.", "For light polarised along a, the ε₂ of the transitions between bands is already over 1 at 0.3 eV, the lowest energy that is looked at, so no onset is given.", "At 633 nm, depending on the polarisation, it reflects 56% along a, 62% along b and 61% along c, a contrast of 6 points.", "The absorption of a small sphere of it in water has no strong, clear peak between 0.5 and 5 eV, but rises to 70 μm² per μm³ by 5 eV. The sphere's plasmon needs ε₁ near −3.5 and a small ε₂.", "From 0.58 eV to 1.51 eV, ε₁ is negative for one polarisation and positive for another, and that is the widest of several such stretches. But to count as hyperbolic it has to be larger in size than ε₂ in both, and no such range is 0.05 eV wide. Within that stretch it comes nearest at 0.79 eV, where ε is −14 + 32i along a, 7.4 + 53i along b and 15 + 37i along c."]}, "run_times": {"this_property": ["r²SCAN single point with independent-particle optics (11 atoms, 320 k-points, 160-point k-mesh for the optics, 188 bands, k·p interpolation between the k-points): 3.3 min on 4 vCPUs (Intel Xeon)."]}}